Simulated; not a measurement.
{"formula": "Ta3SIBr6", "space_group": "P3m1", "property": "one free layer's structure and bands, and the energy to peel it off the crystal", "method": {"name": "r²SCAN+rVV10", "program": "dft", "known_error": "In our tests its exfoliation energies lay within the wide scatter of measurements for three crystals and 35% under the one measurement for a fourth, the gaps of 11 monolayers were on average a fifth narrower than tunnelling spectra give on a substrate (which itself narrows them), and the ionisation energies of three dichalcogenides were within 0.15 eV of the usual values on a substrate, so that with the narrow gaps their affinities came out 0.4 to 0.6 eV too large, while wide-gap BN's ionisation energy was 1.5 eV too small."}, "notes": ["A layer's two faces differ, and the crystal's layers all point one way, so the free layer's energy includes that of the field across it, which the crystal lacks.", "The layer is polar, so its ionisation energies and affinities are for its lower face and then its upper one, by the heights in its structure.", "The layer's values leave out spin–orbit coupling, which can narrow a gap by several tenths of an eV, and move its edges, where they have Ta or I states.", "The shortest contact between the crystal's layers is S–Br.", "The layer was relaxed with about 14 Å of vacuum between its images, keeping its symmetry, and wasn't tested for distortions or unstable vibrations. Its cell is converged to about 0.3% by its stress, with any steps made between relaxations in fixed cells.", "The space group and the ground state are the bulk crystal's, as are the sizes of the errors in the later notes, though their warnings about the method hold for the layer too."], "caution": "Some of these results are doubtful; see the notes after them.", "structure": {"free_layer": {"layer_group_in_its_standard_setting": "p3m1", "cell": {"a": 7.173, "b": 7.173, "gamma": 120.0}, "columns": ["element", "x", "y", "height_Å"], "atoms": [["Ta", 0.2009, 0.4019, 0.025], ["Ta", 0.2009, 0.7991, 0.025], ["Ta", 0.5981, 0.7991, 0.025], ["S", 0.3333, 0.6667, -1.727], ["I", 0.0, 0.0, 1.637], ["Br", 0.3363, 0.1681, -1.357], ["Br", 0.8319, 0.1681, -1.357], ["Br", 0.8319, 0.6637, -1.357], ["Br", 0.5008, 0.0015, 1.727], ["Br", 0.5008, 0.4992, 1.727], ["Br", 0.9984, 0.4992, 1.727]], "relaxed_in": "r²SCAN+rVV10"}, "bulk_crystal": {"cell": {"a": 7.173, "c": 6.367}, "sites": [["Ta", "3d", 0.1323, 0.8677, 0], ["S", "1a", 0, 0, 0.2753], ["I", "1b", "1/3", "2/3", 0.7512], ["Br", "3d", 0.5016, 0.4984, 0.2201], ["Br", "3d", 0.8322, 0.1678, 0.7352]], "relaxed_in": "r²SCAN+rVV10", "starting_structure": "a calculated one, made by putting other elements into a structure from the Materials Project or the Crystallography Open Database and relaxing it with the learned potential PET-OMat"}}, "values": {"exfoliation_energy_meV_per_Å2": 18.9, "exfoliation_energy_meV_per_atom": 77, "layer_band_gap_eV": 1.07, "layer_gap_is_direct": true, "layer_valence_top_at": "M", "layer_conduction_bottom_at": "M", "layer_ionisation_energy_eV": [5.92, 4.8], "layer_electron_affinity_eV": [4.85, 3.73], "layer_step_in_vacuum_level_eV": 1.12, "layer_magnetic_order": "none", "layer_thickness_between_outermost_nuclei_Å": 3.45, "layer_strain_when_freed_percent": 0.0, "layer_spacing_in_the_crystal_Å": 6.37, "shortest_contact_between_layers_Å": 3.59}, "ground_state": {"method": "r²SCAN+rVV10", "program": "dft", "energy_above_hull_meV_per_atom": 3, "magnetic_order": "none"}, "notes_on_the_results": {"notes": ["Where the edges lie is less sure than the gap, since other valleys may come close.", "The layer's gap in HSE06 isn't given, since that is set up only for a layer with a gap of its own whose two faces' vacuum levels differ by under 0.5 eV.", "In the DFT code's r²SCAN+rVV10, with no dipole correction, the layer's gap is 1.07 eV with spin–orbit coupling and 1.07 eV without. Without the dipole correction, the field of the layer's images can move both these results, so neither can be set against the 1.07 eV that it has with that correction.", "The gap with spin–orbit coupling isn't given as a value, since its run lacks a dipole correction.", "The remaining notes are on the crystal's structure and ground state.", "At its size, the gap in r²SCAN+rVV10 is typically 20 to 40% too narrow, by our tests, and can be under half the real one."]}, "run_times": {"this_property": ["r²SCAN+rVV10 single point, 7 runs (11 atoms): from 16 s (25 k-points, cell with vacuum) to 60 s (150 k-points) on 4 vCPUs (Intel Xeon), summing to 3.8 min.", "r²SCAN+rVV10 single point, 3 runs (11 atoms, 150 k-points): 15 to 39 s each on 16 vCPUs (Intel Xeon), summing to 73 s.", "r²SCAN+rVV10 relaxation in a fixed cell, 2 runs (11 atoms, 25 k-points, cell with vacuum): 7 s (5 steps) and 10 s (7 steps) on 16 vCPUs.", "r²SCAN+rVV10 single point with band energies, 4 runs (11 atoms, 16 k-points, cell with vacuum): from 21 s (bands at 10 k-points) to 56 s (bands at 14 k-points) on 4 vCPUs (Intel Xeon), summing to 2.5 min.", "r²SCAN+rVV10+SOC single point with band energies (11 atoms, 9 k-points, bands at 8 k-points, cell with vacuum): 42 s on 16 vCPUs (Intel Xeon).", "Together these used 60 vCPU-minutes."]}}